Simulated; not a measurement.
{"formula": "CrB3", "space_group": "R-3m", "property": "orbital make-up of the electronic states", "method": {"name": "r²SCAN, with Löwdin's projections of the states", "program": "our DFT code", "known_error": "In our tests on 61 crystals, our DFT code and VASP agreed within 0.05 eV on a centre and 1 point on a share nine times in ten, but another choice of orbitals often changes a share by 10 to 60% of itself, and typically moves a centre by 0.1 eV, or by 0.3 for an early metal's d and 0.7 for a metal's p."}, "notes": ["Our DFT code projects the states on free atoms' orbitals, made orthogonal by Löwdin's method, and our own script averages over energy, so counts and shares are approximate.", "A shell's centre is the mean energy of the middle 80% of its filled states, over all its element's atoms, and its marks are the means around their 10% and 90% points. Its count includes its share of the bonds, so a formally empty shell has one too.", "Energies are from the valence-band top, and states are counted down to −17 eV. A shell may have gaps between its marks, so its centre is a mean and needn't be a level. Weight in a distant band can pull a mark far out, and the centre too.", "The shares of the highest filled and the lowest empty state are means over any states that are degenerate with them. Those within 0.3 eV can differ, since a flatter band nearby can outweigh that state.", "The rest of the states lies in shells that aren't named, such as most elements' outer s, or in no orbital, as between the atoms. Most metals' empty p shells aren't projected on, so their neighbours' counts and shares take in part of that weight.", "The remaining notes are on the crystal's structure and ground state.", "r²SCAN puts the magnetic metals Cr, Fe and Co too low in energy beside many of their compounds, so one that has been made can seem unstable, most of all where that element is among its competing phases.", "In an intermetallic compound, boride, carbide or silicide of a transition metal, the gap in r²SCAN can be too wide as well as too narrow.", "r²SCAN can choose the wrong magnetic order, or give one to a crystal that really has none."], "values": {"filled_shells": {"Cr 3d": {"electrons_per_atom": 5.0, "centre_eV": -2.61, "lower_mark_eV": -6.9, "upper_mark_eV": -0.6}, "B 2p": {"electrons_per_atom": 2.5, "centre_eV": -4.46, "lower_mark_eV": -9.5, "upper_mark_eV": -0.9}}, "shares_within_0.3_eV_of_the_valence_band_top_percent": {"Cr 3d": 48, "B 2p": 48, "the rest": 4}, "shares_within_0.3_eV_of_the_conduction_band_bottom_percent": {"Cr 3d": 58, "B 2p": 38, "the rest": 4}, "shares_of_the_highest_filled_state_percent": {"Cr 3d": 68, "B 2p": 29, "the rest": 2}, "shares_of_the_lowest_empty_state_percent": {"Cr 3d": 70, "B 2p": 26, "the rest": 4}}, "structure": {"cell": {"a": 5.106, "c": 8.689}, "sites": [["Cr", "6c", 0, 0, 0.1655], ["B", "18f", 0.3325, 0, 0]], "relaxed_in": "r²SCAN", "starting_structure": "a guess, made by putting other elements into another crystal's structure, and relaxing or resizing it with learned potentials"}, "ground_state": {"method": "r²SCAN", "program": "our DFT code", "energy_above_hull_meV_per_atom": 71, "magnetic_order": "antiferromagnetic"}, "run_times": {"this_property": ["Our DFT code, r²SCAN single point with density of states (8 atoms, 8×8×8 k-mesh, 14×14×14 k-mesh for the density of states, spin-polarised): 18 s on 16 vCPUs (AMD EPYC)."]}}